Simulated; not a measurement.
{"formula": "MgZnO2", "space_group": "Pna2_1", "property": "second-order optical susceptibility", "method": {"name": "r²SCAN perturbation theory to third order, for the electrons at low frequency with the ions held", "program": "The DFT code, with our own scripts for the figures over directions", "known_error": "In our tests on 17 crystals with gaps over 1.5 eV in r²SCAN, a main entry was typically 15% from the one measured with infrared light and at worst 3 times it, in NaNO₂, and small entries were far rougher."}, "notes": ["The response has local fields but no excitons, and keeps r²SCAN's own gap, which is about 2.7 eV on its k-mesh, though a mesh can miss the band edges.", "d is half of χ⁽²⁾, in Voigt's notation with x, y and z along a, b and c. Symmetry, and Kleinman's at low frequency, gives the entries that aren't listed, and all change sign in the inverted crystal.", "A powder's d is Kurtz and Perry's root mean square over orientations, which ignores phase matching. The largest d is a size, without its sign.", "r²SCAN can make the gap of an oxide of Zn far too narrow and the electrons' response too large, as in our tests it made ZnO's d₃₃ three times what Zu et al. (arXiv:2304.14532) measured.", "The remaining notes are on the crystal's structure and ground state.", "The gap in r²SCAN is typically 20 to 30% too narrow, by our tests."], "values": {"powder_d_pm_per_V": 2.48, "largest_d_with_pump_and_harmonic_polarised_alike_pm_per_V": 5.64, "light_polarised_for_that_d": "along c", "d_pm_per_V": {"d33": 5.63, "d31": -1.7, "d32": -1.7}, "refractive_indices_for_light_polarised": {"along a": 1.835, "along b": 1.83, "along c": 1.851}, "miller_ratio_pm_per_V": 0.184}, "structure": {"cell": {"a": 5.644, "b": 6.494, "c": 5.154}, "sites": [["Mg", "4a", 0.0863, 0.1249, 0], ["Zn", "4a", 0.0825, 0.6251, -0.0002], ["O", "4a", 0.083, 0.1232, 0.6164], ["O", "4a", 0.0825, 0.6267, 0.6142]], "relaxed_in": "r²SCAN", "starting_structure": "a calculated one from the Alexandria database"}, "ground_state": {"method": "r²SCAN", "program": "dft", "energy_above_hull_meV_per_atom": 52, "magnetic_order": "none"}, "notes_on_the_results": {"notes": ["Miller's ratio is the powder's d over the cube of the mean linear susceptibility. The run bounds its own numerical error at 0.02 pm/V in an entry of d."]}, "run_times": {"this_property": ["r²SCAN DFPT Raman tensors and χ⁽²⁾ with their ground state (16 atoms, 80 k-points, 150-point k-mesh for the density and further k-points of its own for the field's response): 3.2 min on 16 vCPUs (AMD EPYC)."]}}